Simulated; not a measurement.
{"step": "Ru(MeCp)2* → Ru(cyclo[C(CH2)CHCHCHCH])(MeCp)* + H*", "covered_by": "O*, 12 in the cell, or 7.5 a nm²", "abbreviations": {"MeCp": "methylcyclopentadienyl, C6H7"}, "face": "Ru(0001)", "about": "Part of a network of reactions for the thermal atomic layer deposition of Ru on itself. The slab was cut from the crystal at rev-vdW-DF2's lattice (a = 2.711, c = 4.276 Å), and is 6.4 Å thick, with its lowest 50% of atoms held. In rev-vdW-DF2's tests of this slab with Cl, CO and an adatom, a finer k-mesh than the energies' moved an energy of adsorption by up to 0.01 eV (0.5%), a wider cell (where the site was the same) by 0.01 eV (0.6%), and more held layers by 0.07 eV (3.3%), where the percentages are of those energies' mean size.", "method": "Plane-wave PAW DFT in our DFT code. rev-vdW-DF2 made the structures and vibrations, from starts that learned potentials proposed, and r²SCAN+rVV10, optB88-vdW and RPBE are single points on those structures. optB88-vdW is close kin to rev-vdW-DF2, so their agreement shows little. RPBE has no dispersion, so it binds large fragments too weakly, to the slab and to each other. A star marks what is adsorbed. Energies are electronic, with no zero-point energy unless they say so. PET-MAD ran with D3 dispersion. The slab is Ru100, with its lowest 50 atoms held, in a cell of 1.59 nm² by 27.5 Å, with a dipole correction. Its k-mesh is 2×2 shifted for structures and 3×3 shifted for energies, which are extrapolated from a Gaussian smearing of 0.2 eV. Each energy had a search for lower electronic states. rev-vdW-DF2's also tested for a magnet, and the other methods have spin only where it found one. In a bond or a structure the slab's atoms are marked (s) and the layer's (l), and z is from the slab's highest atom under the layer alone. Atoms count as bonded within 1.22 times the sum of their covalent radii plus 0.1 Å, and hollows of different stacking aren't told apart. Wavenumbers are with the slab held still, so by the reduced mass the stretch of a bond to one of its atoms is too low, by up to about half where that atom is much the lighter. The layer is held still too, so the stretch of a heavy atom's bond to one of its light atoms can be several times too low. The layer's copies are spectators, and whatever the equation names is added to them. Every structure has that same count, which stay whole on the slab but are arranged anew, and its energy is taken against the layer alone, as its own search arranged it, which needn't be the lowest way. What is added can squeeze the spectators into the rest of a small cell, which can cost more than on a wide face at this coverage. Only a metal atom that is added, bare or in a complex, may bond to spectators, and not if one of its ligands is their like. Any other bond to one counts as another species, and so as another step. Whether such a layer would form, or last at a process's temperature, isn't tested here. Each reactant and product is at its lowest found, in a cell of its own with the whole layer. But Ru(MeCp)2* was sought by landing the free molecule, so a lower form may lie behind a barrier. A path may pass through such a form, and the values still count from the given one.", "the_layer_alone_in_rev-vdW-DF2": {"copies_by_their_bonds": {"O to 3 Ru": 12}}, "search": "The learned potential PET-MAD began 18 scans and 40 guesses with the bonds half made, tried tops in 64 further arrangements of the spectators, and refined the lowest. DFT tried 3 of its lowest paths, and a lower one may exist. Moves between sites, of the spectators too, are taken to be faster than the step.", "known_errors": ["Against 15 barriers of small molecules on Ru, Rh, Ir and NiAl, derived from measurements (three are those of functionals that match molecular beams, one of them RPBE), the mean absolute error was 0.41 eV (46% of the mean size) in rev-vdW-DF2, 0.50 (55%) in r²SCAN+rVV10, 0.35 (39%) in optB88-vdW and 0.16 (18%) in RPBE. On average rev-vdW-DF2 put the 7 from the gas 0.56 eV (77%) too low, the 5 splittings on the surface 0.29 eV (31%) too low and the 3 recombinations 0.28 eV (22%) too high. In rev-vdW-DF2, 29 differences between them of over 0.2 eV (0.87 on average) were 58% off, and 86% had the right sign. So rev-vdW-DF2 missed our pass mark (0.2 eV and 25%, with differences under 50% off and 85% right in sign). RPBE met it. Trends between faces are barely tested. No measured case had a halogen, a precursor or a large ligand, or was on Mo or a silicide.", "In all 26 whole reactions that were checked against tabulated enthalpies (of metal halides, carbonyls and RuO₄), all four methods put the way from the gaseous precursor to the film too far uphill, by a mean 1.6 to 1.9 eV a molecule (47% to 57% of the mean size). Their spread doesn't show this error, and how it's shared among the steps is unknown.", "That check is of clean faces. Among spectators only two values were checked, water's binding among O on Ru and CO's barrier to burning among O on Rh (with 0.44 of a layer, against the measured 0.5), and the mean absolute error was 0.18 eV (20% of the mean size) in rev-vdW-DF2, 0.33 (37%) in r²SCAN+rVV10, 0.18 (21%) in optB88-vdW and 0.27 (30%) in RPBE. These are too few for a pass.", "A lower arrangement may exist. A fragment that is no step's reactant has seldom had such a start.", "Of 161 random states and tops on covered faces, a search twice as long from another seed found one lower by over 0.1 eV for 29 (18%), by 1.12 eV at most, and only a higher one for 25. It found one for 1 of the 2 that had none.", "In 14 random cases with no spin in the narrower cells, VASP's r²SCAN+rVV10 gave the saddles' heights over their two ends within 0.008 eV of this program's on average (1.0% of their mean size), and 0.04 eV at worst."], "outcome": "The top is a saddle that was converged on DFT's forces, with a negative curvature along its mode. DFT relaxations from its two sides gave the structures before and after it. Those could stop at 0.05 eV/Å, so either may be a shelf and no true minimum.", "top_above_the_reactants_eV": {"covered": {"rev-vdW-DF2": 0.85, "r²SCAN+rVV10": 0.83, "optB88-vdW": 0.99, "RPBE": 1.14, "range": "0.31 eV, 33% of their mean size (0.16 eV without RPBE)"}, "clean": {"rev-vdW-DF2": 0.43, "r²SCAN+rVV10": 0.41, "optB88-vdW": 0.55, "RPBE": 0.7}}, "top_above_the_free_molecule_eV": {"covered": {"rev-vdW-DF2": -0.53, "r²SCAN+rVV10": -0.84, "optB88-vdW": -0.43, "RPBE": 1.64, "range": "2.48 eV, 288% of their mean size (0.41 eV without RPBE)", "signs": "differ, but only by RPBE's"}, "clean": {"rev-vdW-DF2": -0.86, "r²SCAN+rVV10": -1.23, "optB88-vdW": -0.72, "RPBE": 1.19}}, "rise_of_the_top_from_the_clean_face_eV": {"rev-vdW-DF2": 0.33, "r²SCAN+rVV10": 0.4, "optB88-vdW": 0.29, "RPBE": 0.45, "range": "0.16 eV, 44% of their mean size (0.11 eV without RPBE)", "signs": "agree"}, "rates": {"about": "By transition-state theory, at kT/h over the highest in free energy of the top and the two sides, with no tunnelling, diffusion or count of equivalent paths. Where two fragments meet, a constant is per site, and is to be multiplied by both coverages. The adsorbate's atoms vibrate harmonically on a rigid slab, with imaginary modes and those under 50 cm⁻¹ raised to that, which understates the entropy of what is loosely bound. They leave out the layer's own vibrations and the entropy of its arrangements. The products apart have no energy here, so no rise to them is counted.", "°C": [200, 300, 400], "forward": {"rev-vdW-DF2_zero_point_change_to_the_top_eV": -0.12, "rev-vdW-DF2_prefactor_over_the_top_at_300_°C_per_s": "3.4e+12", "log10_rate_constant_per_s": {"rev-vdW-DF2": [4.7, 6.2, 7.2], "r²SCAN+rVV10": [5.0, 6.3, 7.3], "optB88-vdW": [3.2, 4.9, 6.1], "RPBE": [1.6, 3.5, 4.9], "range": [3.4, 2.8, 2.4], "range_without_RPBE": [1.8, 1.4, 1.2]}}, "from_the_gas": {"about": "Of an ideal gas that is trapped at every collision, and then either leaves or takes this step, on 15 sites a nm². It assumes a free way to where the path begins, which may be a ready hole in the layer, so the real chance may be orders of magnitude lower.", "collisions_per_site_and_s_at_10_Pa": [5000.0, 4600.0, 4200.0], "log10_chance_per_collision_if_the_way_in_is_free": {"rev-vdW-DF2": [0.0, -0.1, -0.4], "r²SCAN+rVV10": [0.0, 0.0, 0.0], "optB88-vdW": [-0.1, -0.6, -1.0], "RPBE": [-21.5, -18.6, -16.5], "range": [21.5, 18.6, 16.5], "range_without_RPBE": [0.1, 0.6, 1.0]}}}, "in_rev-vdW-DF2": {"apart": {"Ru(MeCp)2*": "C to 1 Ru (×2); C to 2 Ru; H to 1 Ru"}, "along_the_path": {"before": {"eV_against_the_top_on_the_structures_mesh": -0.33, "parting_C15–H18_Å": 1.13, "bonded": "H to 1 Ru; C to 1 Ru (×4)"}, "top": {"eV_against_the_top_on_the_structures_mesh": 0.0, "parting_C15–H18_Å": 1.48, "bonded": "C to 1 Ru (×3); H to 1 Ru"}, "after": {"eV_against_the_top_on_the_structures_mesh": -0.49, "parting_C15–H18_Å": 2.29, "bonded": "C to 1 Ru (×5); H to 3 Ru"}}, "at_the_top": {"bonds_to_the_slab_Å": {"C15–Ru(s)": [2.31], "H18–Ru(s)": [1.68], "C20–Ru(s)": [2.32], "C26–Ru(s)": [2.32]}, "own_bonds_Å": {"Ru1–C6": 2.17, "C2–C6": 1.49, "Ru1–C7": 2.16, "C6–C7": 1.44, "Ru1–C9": 2.18, "C7–C9": 1.44, "Ru1–C11": 2.19, "C9–C11": 1.43, "Ru1–C13": 2.17, "C6–C13": 1.44, "C11–C13": 1.44, "Ru1–C19": 2.25, "C15–C19": 1.47, "Ru1–C20": 2.22, "C19–C20": 1.47, "Ru1–C22": 2.19, "C20–C22": 1.47, "Ru1–C24": 2.19, "C22–C24": 1.46, "Ru1–C26": 2.23, "C19–C26": 1.47, "C24–C26": 1.47}, "bader_charge_e": 0.15, "bader_charges_e": {"Ru1": 0.64, "C2": 0.05, "C6": -0.07, "C7": -0.1, "C9": -0.09, "C11": -0.09, "C13": -0.1, "C15": -0.11, "C19": -0.11, "C20": -0.22, "C22": -0.17, "C24": -0.17, "C26": -0.22}, "work_function_eV": {"the_layer_alone": 6.06, "with_it": 4.36}, "wavenumbers_cm-1": "882i 33 36 40 75 79 87 119 145 168 182 230 306 315 325 360 371 399 418 423 430 483 485 560 581 593 611 631 757 768 769 788 813 817 826 836 848 853 857 885 905 953 960 962 1006 1012 1018 1028 1045 1069 1116 1150 1207 1216 1219 1257 1285 1301 1331 1362 1364 1374 1376 1407 1434 1444 1456 1790 2942 2965 3000 3028 3035 3095 3098 3124 3126 3131 3133 3139 3148", "to_the_nearest_spectators_Å": ["H21–O(l) 2.59", "H27–O(l) 2.67", "H17–O(l) 2.67"], "structure_Å": "Ru1 0.00 0.00 4.02; C2 2.23 -1.59 5.80; H3 3.07 -1.09 5.30; H4 2.05 -2.54 5.29; H5 2.54 -1.81 6.83; C6 1.01 -0.73 5.80; C7 -0.35 -1.18 5.80; H8 -0.67 -2.22 5.77; C9 -1.22 -0.03 5.84; H10 -2.30 -0.05 5.83; C11 -0.39 1.13 5.85; H12 -0.74 2.16 5.86; C13 0.98 0.71 5.82; H14 1.85 1.36 5.82; C15 -2.34 1.34 2.21; H16 -3.11 0.74 2.70; H17 -2.22 2.32 2.69; H18 -3.35 1.87 1.27; C19 -1.06 0.61 2.14; C20 -0.88 -0.85 2.17; H21 -1.68 -1.57 2.40; C22 0.56 -1.15 2.24; H23 0.99 -2.13 2.42; C24 1.27 0.12 2.25; H25 2.34 0.26 2.42; C26 0.29 1.21 2.17; H27 0.49 2.25 2.40; Ru(s) -2.47 1.42 -0.09; Ru(s) -1.12 -0.94 -0.14; Ru(s) 0.24 1.43 -0.13; O(l) -3.80 -2.45 1.21; O(l) 0.19 4.61 1.19; O(l) -2.56 4.50 1.18"}}, "notes": ["In RPBE the reactant lies above the free molecule at this structure, so barriers and rates from that state mean little there."], "doubts": ["The barrier to getting through the layer from the gas has no estimate here, and may be what limits this step."], "run_times": ["a search for a fragment's layers with the learned potential PET-MAD (137 atoms): 3,325 s on 16 vCPUs (AMD EPYC).", "anneals by molecular dynamics, and relaxations with a learned potential, and not DFT (112 atoms): 113 s on one shared H100.", "relaxations with a learned potential, and not DFT (112 atoms): 1 s on one shared H100.", "rev-vdW-DF2 relaxation of a slab in our DFT code, 4 runs (112 atoms): 83 to 99 s each on 16 vCPUs (AMD EPYC).", "rev-vdW-DF2 single point on a slab in our DFT code, with a search for lower electronic states, 3 runs (112 atoms): 66 to 700 s each on 16 vCPUs (AMD EPYC).", "a search for a fragment's poses with the learned potential PET-MAD (127 atoms): 1,724 s on 16 vCPUs (Intel Xeon).", "a search for a step's saddles with the learned potential PET-MAD, 2 runs (127 to 139 atoms): 1,337 to 1,892 s each on 16 vCPUs (Intel Xeon).", "a search for a fragment's poses among spectators with the learned potential PET-MAD (139 atoms): 541 s on 16 vCPUs (Intel Xeon).", "rev-vdW-DF2 search for a saddle and its ends in our DFT code, with the learned potential PET-MAD choosing the steps (139 atoms): 2,506 s on 16 vCPUs (AMD EPYC).", "r²SCAN+rVV10 single point on a slab in our DFT code, with a search for lower electronic states, 2 runs (112 to 139 atoms): 411 to 867 s each on 16 vCPUs (AMD EPYC).", "optB88-vdW single point on a slab in our DFT code, with a search for lower electronic states, 2 runs (112 to 139 atoms): 93 to 225 s each on 16 vCPUs (AMD EPYC, Intel Xeon).", "RPBE single point on a slab in our DFT code, with a search for lower electronic states, 2 runs (112 to 139 atoms): 111 to 136 s each on 16 vCPUs (AMD EPYC).", "a run of our DFT code that needed more memory (139 atoms): 1,322 s on 16 vCPUs (AMD EPYC).", "rev-vdW-DF2 single point on a slab in our DFT code, with a search for lower electronic states (139 atoms): 447 s on 32 vCPUs (AMD EPYC).", "rev-vdW-DF2 force constants of an adsorbate by finite differences in our DFT code, 5 runs (139 atoms): 1,730 to 4,059 s each on 16 vCPUs (Intel Xeon)."]}